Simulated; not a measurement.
{"title": "Later ligand exchange, on amorphous SiO₂ with 4.1 OH per nm²: first Sn(NMe₂)₄ binds at O–H and loses NMe₂ as HNMe₂; and in this step the grafted group loses NMe₂ as HNMe₂ to another O–H", "sort": "later ligand exchange", "process": "Steps of this sort occur in a precursor's half-cycle of atomic layer deposition. These molecules and this surface are one of many combinations that were calculated for comparison, and need not be a working process.", "equation": "O–H* + O–Sn(NMe₂)₃* → (O)₂Sn(NMe₂)₂* + HNMe₂", "notation": "A star marks what is bound to the surface. The atoms before a grafted atom count the surface's hydrogens that its ligands have taken, and it may be bonded to more. NMe₂ is dimethylamido.", "surface": "amorphous SiO₂ with 4.1 OH per nm², carrying the product of O–H* + Sn(NMe₂)₄ → O–Sn(NMe₂)₃* + HNMe₂. Its Sn atom is bonded to one O of the face's own", "molecules": ["Sn(NMe₂)₄, tetrakis(dimethylamido)tin (TDMASn)", "HNMe₂, dimethylamine"], "series": [{"series": "on several surfaces: first Sn(NMe₂)₄ binds at X–H and loses NMe₂ as HNMe₂; and in this step the grafted group loses NMe₂ as HNMe₂ to another X–H", "what_changes": "the surface", "here": "amorphous SiO₂ with 4.1 OH per nm²"}, {"series": "on amorphous SiO₂ with 4.1 OH per nm²: first M(NMe₂)₄ binds at O–H and loses NMe₂ as HNMe₂; and in this step the grafted group loses NMe₂ as HNMe₂ to another O–H", "what_changes": "the central atom M", "here": "Sn"}, {"series": "on amorphous SiO₂ with 4.1 OH per nm²: first SnL₄ binds at O–H and loses L as HL; and in this step the grafted group loses L as HL to another O–H", "what_changes": "the ligand L", "here": "NMe₂"}, {"series": "on amorphous SiO₂ with 4.1 OH per nm²: first a precursor of Sn binds at O–H and loses NMe₂ as HNMe₂; and in this step the grafted group loses NMe₂ as HNMe₂ to another O–H", "what_changes": "the rest of the precursor", "here": "Sn(NMe₂)₄"}, {"series": "on amorphous SiO₂ with 4.1 OH per nm²: Sn(NMe₂)₄ loses one NMe₂ after another, the first as it arrives from the gas", "what_changes": "the number of ligands already lost", "here": 1}], "method": {"slab": "The slab was cut from a glass that the learned potential PET-MAD-S 1.6 quenched from the melt, and that r²SCAN+rVV10 relaxed to zero stress. Its lower part is held, and the cut bonds there are capped with H or OH. That potential chose which silanols to condense, and annealed the top, and r²SCAN+rVV10 then chose among several forms. This is one patch of 1.5 nm² of one glass, whose sites differ from each other and from other patches'. It has strained small rings, and hollows about 5 Å deep. The first exchange was kept to silanols with another Si's within 3.2 Å, so that a second is in reach. For this record DFT relaxed all but the 34 held atoms of the slab's 128 (SnSi₂₉C₆H₂₉N₃O₆₀), in a periodic cell of 12.05 by 12.04 Å at 91° (1.45 nm²) that is 27.5 Å high.", "dft": "Plane-wave PAW DFT in our DFT code, with a cutoff of 540 eV (around which the plane waves fade out), the Γ point alone, Gaussian smearing of 0.01 eV and a dipole correction. Each gas is one molecule in a box, at the same cutoff. Structures were converged on r²SCAN+rVV10's own forces, to 0.03 eV/Å unless a doubt says otherwise, by our optimiser, in which a learned potential only chooses the next point. Each energy is then a single point with a search for lower electronic states, magnetic ones included. The values in HSE06-D3(BJ), rev-vdW-DF2, RPBE and ωB97M-V are such single points on r²SCAN+rVV10's structures, and not those methods' own minima or saddles. RPBE has no dispersion term, so can put a state that dispersion binds, as it does a large adsorbed molecule, far too high.", "search": "Paths were searched with the potential PET-MAD (PET-MAD-S 1.6, learned from r²SCAN without spin), with D3(BJ) added. From 6 choices of reacting atoms it relaxed 224 poses with the bonds half made, tried to climb from 32 of them to saddles, and drove the bonds from 20 other starts, and found 46 paths, repeats included. A second learned potential made 186 further searches for saddles. 8 of the lowest paths were then tried in DFT. The record gives one that runs downhill from the gas if there is one, and otherwise the lowest, preferring those without side reactions. Each saddle has a negative curvature in DFT, and was followed down on both sides. A lower path, or another reaction altogether, may exist.", "clusters": "A value “on a cluster” is the slab's in ωB97M-V, plus the named method's less ωB97M-V's on C2H15N3O2SiSn, which is cut from each structure around the reacting atoms, with H on its 8 cut bonds. A gas is its own cluster. Those runs are our DFT code's, all-electron and scalar-relativistic, with the functionals in x2c-TZVPPall with added diffuse functions, and with no counterpoise correction. CCSD(T) is on restricted Hartree–Fock orbitals, with a frozen core and frozen natural orbitals, in x2c-TZVPPall, and MP2 adds the step to x2c-QZVPPall with diffuse functions, without extrapolating. Whatever the cluster leaves out, such as most of a molecule's binding by dispersion, stays the hybrid's. As a test of the cut, the change from r²SCAN+rVV10 to ωB97M-V in the barrier differs by 0.02 eV between cluster and slab, or 5% of that value.", "zero_point_terms": "They are harmonic, from the vibrations of 16 atoms at and around the reacting bonds, with all the others held. Each is for r²SCAN+rVV10's own states, and needn't suit a method whose value is between others.", "warnings": "The optimiser's points go through the program's interface for dynamics, which can warn of a trajectory's energy whenever the search jumps to an unrelated structure. A real change of electronic state at a given structure shows against its single point, and is then listed as a doubt."}, "known_errors": ["This sort of step missed our check against measurements. Against 4 measured apparent activation energies, of silanes with silica's OH and of water with Al–CH₃, with zero-point terms added, r²SCAN+rVV10 was off by 0.27 eV on average (31% of their mean size), and too low in 2. On the same structures the error was 0.26 eV (30%) in HSE06-D3(BJ), 0.28 eV (33%) in rev-vdW-DF2, 0.48 eV (56%) in RPBE. Of 5 differences over 0.3 eV between those cases, r²SCAN+rVV10 had the right sign in 3, and was off by 0.45 eV (55%) on average. One reference was measured in supercritical CO₂, and one is our slope through two measured rates. No barrier of a metal precursor, or on a nitride, was checked. As a rough test of energies, one molecule's ligand exchanges in r²SCAN+rVV10 released this share of a whole cycle's measured heat, which includes the film's condensation: 72% for Al₂O₃.", "In 97 random steps of this kind, searched with one potential, a second search with twice the tries found a path more than 0.1 eV lower, or one with no barrier, in 16, where barriers averaged 0.9 eV. Three slower ones hadn't ended, and neither search can find a mechanism that wasn't among its routes.", "On our structures, mostly of non-metals, VASP's single points repeated 133 of r²SCAN+rVV10's barriers to 0.008 eV on average (1% of their mean size), and 159 reaction energies to 0.012 eV (1%). A finer k-mesh moved such values by under 0.01 eV on average (under 1%), and by 0.17 eV at most.", "Energies are electronic ones, extrapolated to no smearing, with no zero-point, thermal or entropy terms and no spin–orbit coupling. They hold for this slab and coverage, and the slab's size wasn't varied for this case."], "reacting_bonds": {"site_and_mechanism": "at an OH bonded to one Si, with that group's own hydrogen", "bonds_to_form": ["H97–N103", "Sn101–O96"], "bonds_to_break": ["O96–H97"], "bonds_free_to_break_or_stay": ["Sn101–N103"]}, "outcome": "One saddle was found on the path. The path's largest rise is from the path's end to the products apart.", "values": [{"quantity": "barrier", "definition": "The energy of the saddle less that of the surface before the step. The path itself starts 0.18 eV above the latter, and no barrier between those two was calculated.", "eV": {"r²SCAN+rVV10": 0.34, "CCSD(T) on a cluster": 0.51, "HSE06-D3(BJ)": 0.47, "rev-vdW-DF2": 0.35, "RPBE": 0.28, "ωB97M-V": 0.5}, "agreement": "The slab's 4 methods with dispersion span 0.16 eV, or 47% of r²SCAN+rVV10's value.", "zero_point_term_to_add_eV": {"r²SCAN+rVV10": 0.0}}, {"quantity": "reverse barrier", "definition": "The energy of the saddle less that of the path's end.", "eV": {"r²SCAN+rVV10": 0.89, "CCSD(T) on a cluster": 0.97, "HSE06-D3(BJ)": 0.81, "rev-vdW-DF2": 0.72, "RPBE": 0.55, "ωB97M-V": 0.97}, "agreement": "The slab's 4 methods with dispersion span 0.25 eV, or 28% of r²SCAN+rVV10's value.", "zero_point_term_to_add_eV": {"r²SCAN+rVV10": -0.09}}, {"quantity": "largest rise", "definition": "Each method's own largest rise from one state to a later one, between the reactants and the products, among the states that it calculated. In r²SCAN+rVV10 it's from the path's end to the products apart.", "eV": {"r²SCAN+rVV10": 0.92, "CCSD(T) on a cluster": 0.91, "HSE06-D3(BJ)": 0.82, "rev-vdW-DF2": 0.78, "RPBE": 0.28, "ωB97M-V": 0.91}, "agreement": "The slab's 4 methods with dispersion span 0.14 eV, or 15% of r²SCAN+rVV10's value.", "zero_point_term_to_add_eV": {"r²SCAN+rVV10": -0.11}}, {"quantity": "reaction energy", "definition": "The energy of the products apart less that of the surface before the step. It's negative where the step releases energy. The surface after was relaxed from this path's end, and may not be in its lowest form.", "eV": {"r²SCAN+rVV10": 0.37, "CCSD(T) on a cluster": 0.45, "HSE06-D3(BJ)": 0.48, "rev-vdW-DF2": 0.42, "RPBE": -0.23, "ωB97M-V": 0.44}, "agreement": "The slab's 4 methods with dispersion agree on the sign, and span 0.11 eV, or 30% of r²SCAN+rVV10's value. RPBE, without dispersion, has the opposite sign to r²SCAN+rVV10.", "zero_point_term_to_add_eV": {"r²SCAN+rVV10": -0.01}}, {"quantity": "reaction energy before anything leaves", "definition": "The energy of the path's end less that of the surface before the step.", "eV": {"r²SCAN+rVV10": -0.55, "CCSD(T) on a cluster": -0.45, "HSE06-D3(BJ)": -0.34, "rev-vdW-DF2": -0.37, "RPBE": -0.27, "ωB97M-V": -0.47}, "agreement": "The slab's 4 methods with dispersion agree on the sign, and span 0.21 eV, or 38% of r²SCAN+rVV10's value. RPBE, without dispersion, has the same sign as r²SCAN+rVV10.", "zero_point_term_to_add_eV": {"r²SCAN+rVV10": 0.1}}, {"quantity": "desorption energy of what leaves", "definition": "The energy of the products apart less that of the path's end. It includes the surface's relaxation afterwards, and no barrier to it was searched for.", "eV": {"r²SCAN+rVV10": 0.92, "CCSD(T) on a cluster": 0.91, "HSE06-D3(BJ)": 0.82, "rev-vdW-DF2": 0.78, "RPBE": 0.03, "ωB97M-V": 0.91}, "agreement": "The slab's 4 methods with dispersion agree on the sign, and span 0.14 eV, or 15% of r²SCAN+rVV10's value.", "zero_point_term_to_add_eV": {"r²SCAN+rVV10": -0.11}}], "notes": ["A separate search over sites and conformers found no product of this equation alone that lies more than 0.05 eV below this path's.", "No rate is given, since the barrier or the vibrations that were calculated don't support one."], "states": {"about": "All of these are r²SCAN+rVV10's, unless a key names another method. An atom's number is its place in the cell, and a bonded neighbour is any atom within about 1.3 times the sum of the covalent radii, which at a saddle can be a mere contact. Energies count from the surface before the step, with any arriving gas far away. An imaginary wavenumber is from DFT's curvature along a direction that the optimiser's model gave, so its size is a lower limit. A slab's gap and edges are those of the whole thin slab at its k-points, surface states and underside included, so they aren't the material's own. Where a molecule has no bound empty level, its LUMO is a state of its box. The dipole is the whole cell's, and is positive where its positive end is on top.", "in_order": [{"state": "the surface before the step", "is": "a minimum", "energy_eV": 0.0, "lengths_Å": {"H97–N103": 4.4, "Sn101–O96": 4.47, "O96–H97": 0.98, "Sn101–N103": 2.01}, "bonded_neighbours_Å": {"O96": "H97 0.98, Si72 1.63", "H97": "O96 0.98", "Sn101": "N112 2.00, N103 2.01, N121 2.06, O100 2.01", "N103": "C102 1.45, C104 1.46, Sn101 2.01"}, "bader_charges_e": {"O96": -1.47, "H97": 0.63, "Sn101": 2.21, "N103": -1.24}, "gap_eV": {"r²SCAN+rVV10": 3.62, "HSE06-D3(BJ)": 4.7}, "band_edges_from_the_vacuum_eV": {"r²SCAN+rVV10": {"highest_filled": -5.38, "lowest_empty": -1.75}, "HSE06-D3(BJ)": {"highest_filled": -6.03, "lowest_empty": -1.34}}, "dipole_e_Å": 0.07}, {"state": "the path's start", "is": "a minimum", "energy_eV": 0.18, "lengths_Å": {"H97–N103": 1.6, "Sn101–O96": 3.65, "O96–H97": 1.03, "Sn101–N103": 2.08}}, {"state": "the saddle", "is": "a saddle", "energy_eV": 0.34, "lengths_Å": {"H97–N103": 1.11, "Sn101–O96": 3.06, "O96–H97": 1.42, "Sn101–N103": 2.17}, "angles_deg": {"O96–H97–N103": 158, "Sn101–N103–H97": 94, "H97–O96–Sn101": 54, "N103–Sn101–O96": 54}, "imaginary_wavenumber_per_cm": 58, "bonded_neighbours_Å": {"O96": "Si72 1.59", "H97": "N103 1.11", "Sn101": "O100 1.93, N112 2.02, N121 2.04, N103 2.17", "N103": "H97 1.11, C104 1.47, C102 1.47, Sn101 2.17"}, "bader_charges_e": {"O96": -1.54, "H97": 0.55, "Sn101": 2.24, "N103": -1.2}, "gap_eV": {"r²SCAN+rVV10": 3.17, "HSE06-D3(BJ)": 4.26}, "dipole_e_Å": 0.92}, {"state": "the path's end", "is": "a minimum", "energy_eV": -0.55, "lengths_Å": {"H97–N103": 1.02, "Sn101–O96": 2.04, "O96–H97": 2.58, "Sn101–N103": 2.45}, "bonded_neighbours_Å": {"O96": "Si72 1.62, Sn101 2.04", "H97": "N103 1.02", "Sn101": "O100 2.01, O96 2.04, N112 2.02, N121 2.06, N103 2.45", "N103": "H97 1.02, C104 1.47, C102 1.48, Sn101 2.45"}, "bader_charges_e": {"O96": -1.5, "H97": 0.42, "Sn101": 2.33, "N103": -1.1}, "gap_eV": {"r²SCAN+rVV10": 3.3, "HSE06-D3(BJ)": 4.36}, "dipole_e_Å": 0.54}, {"state": "the surface after the step", "is": "a minimum", "lengths_Å": {"Sn101–O96": 2.01}, "bonded_neighbours_Å": {"O96": "Si72 1.62, Sn101 2.01", "Sn101": "O100 1.96, O96 2.01, N112 2.02, N121 2.05"}, "bader_charges_e": {"O96": -1.49, "Sn101": 2.28}, "gap_eV": {"r²SCAN+rVV10": 3.3, "HSE06-D3(BJ)": 4.39}, "band_edges_from_the_vacuum_eV": {"r²SCAN+rVV10": {"highest_filled": -5.63, "lowest_empty": -2.33}, "HSE06-D3(BJ)": {"highest_filled": -6.33, "lowest_empty": -1.94}}, "dipole_e_Å": 0.12}, {"state": "the leaving gas", "is": "a molecule of C₂H₇N", "lengths_Å": {"H97–N103": 1.01}, "bonded_neighbours_Å": {"H97": "N103 1.01", "N103": "H97 1.01, C102 1.45, C104 1.45"}, "bader_charges_e": {"H97": 0.34, "N103": -1.03}, "homo_lumo_gap_eV": {"r²SCAN+rVV10": 5.15, "HSE06-D3(BJ)": 5.61}}]}, "structures": {"about": "Positions in Å of the reacting groups and the atoms that hold them, with the vacuum along +z. The slab is periodic in its plane, so two bonded atoms may be printed a cell apart. The minima and saddles are r²SCAN+rVV10's.", "the path's start": "Si72 8.21 6.50 14.75; O96 8.09 5.21 15.71; H97 8.52 5.36 16.62; O100 11.45 5.25 15.85; Sn101 11.11 4.68 17.68; C102 9.41 6.99 18.27; N103 9.25 5.55 18.04; C104 8.35 4.96 19.03; H105 9.77 7.21 19.28; H106 8.45 7.49 18.12; H107 10.11 7.42 17.55; H108 7.41 5.51 19.02; H109 8.13 3.92 18.78; H110 8.75 5.01 20.05; N112 12.63 5.40 18.80; N121 11.18 2.64 17.77", "the saddle": "Si72 8.24 6.36 14.74; O96 8.33 5.07 15.65; H97 8.34 5.45 17.02; O100 11.41 5.35 15.89; Sn101 10.69 4.76 17.58; C102 8.89 7.05 18.32; N103 8.74 5.60 18.05; C104 7.92 4.91 19.05; H105 9.41 7.21 19.26; H106 7.90 7.50 18.35; H107 9.44 7.52 17.51; H108 6.98 5.46 19.18; H109 7.69 3.91 18.70; H110 8.43 4.86 20.02; N112 11.92 5.58 18.95; N121 10.87 2.74 17.74", "the path's end": "Si72 8.29 6.50 14.74; O96 8.38 5.21 15.72; H97 7.09 4.08 17.65; O100 11.17 5.35 15.87; Sn101 9.74 4.89 17.21; C102 7.02 5.98 18.42; N103 7.59 4.62 18.35; C104 7.39 3.94 19.64; H105 7.58 6.57 19.14; H106 5.97 5.94 18.73; H107 7.07 6.46 17.45; H108 6.35 4.04 19.97; H109 7.63 2.88 19.55; H110 8.03 4.38 20.40; N112 10.29 6.28 18.57; N121 10.55 3.02 17.56"}, "run_times": ["search for the lowest product with the learned potential PET-MAD and D3(BJ), 2 runs (128 to 138 atoms): 883 to 1,024 s each on 16 vCPUs (AMD EPYC, Intel Xeon).", "first guesses at the step's saddles with the learned potential PET-MAD and D3(BJ), 2 runs (128 to 138 atoms): 790 to 830 s each on 16 vCPUs (AMD EPYC).", "relaxations with a learned potential, and not DFT, 2 runs (118 to 128 atoms): 37 to 82 s each on one shared H100.", "checks of the proposed structures with the learned potential PET-MAD and D3(BJ), 3 runs (128 to 138 atoms): 73 to 181 s each on 8 vCPUs (AMD EPYC, Intel Xeon).", "r²SCAN+rVV10 relaxation in our DFT code, with the learned potential PET-MAD choosing the steps, 11 runs (101 to 128 atoms): 30 to 194 s each on 16 vCPUs (AMD EPYC).", "r²SCAN+rVV10 single point in our DFT code, with a search for lower electronic states, 14 runs (101 to 128 atoms): 40 to 105 s each on 16 vCPUs (AMD EPYC, Intel Xeon).", "r²SCAN+rVV10 relaxation of a molecule in our DFT code, with the learned potential PET-MAD choosing the steps (37 atoms): 37 s on 16 vCPUs (AMD EPYC).", "r²SCAN+rVV10 single point of a molecule in our DFT code, with a search for lower electronic states (37 atoms): 30 s on 16 vCPUs (AMD EPYC).", "search for the step's paths with the learned potential PET-MAD and D3(BJ) (128 atoms): 7,161 s on 16 vCPUs (AMD EPYC).", "searches for saddles and their ends with a learned potential, and not DFT, 3 runs (128 atoms): 23 to 137 s each on one shared H100.", "turning groups about their bonds, with no energies: 2 s on 4 vCPUs (AMD EPYC).", "r²SCAN+rVV10 search for saddles and their ends in our DFT code, with the learned potential PET-MAD choosing the steps (128 atoms): 1,562 s on 16 vCPUs (AMD EPYC).", "r²SCAN+rVV10 relaxation of a molecule in our DFT code, with the learned potential PET-MAD choosing the steps, 2 runs (10 atoms): 21 to 38 s each on 8 vCPUs (AMD EPYC).", "r²SCAN+rVV10 single point of a molecule in our DFT code, with a search for lower electronic states, 2 runs (10 atoms): 19 to 28 s each on 8 vCPUs (AMD EPYC).", "rev-vdW-DF2 single point of a molecule in our DFT code, with a search for lower electronic states (10 atoms): 15 s on 8 vCPUs (AMD EPYC).", "RPBE single point of a molecule in our DFT code, with a search for lower electronic states (10 atoms): 8 s on 8 vCPUs (AMD EPYC).", "HSE06-D3(BJ) single point of a molecule in our DFT code, with a search for lower electronic states (10 atoms): 19 s on 8 vCPUs (AMD EPYC).", "ωB97M-V single point of a molecule in our DFT code, with a search for lower electronic states (10 atoms): 45 s on 8 vCPUs (AMD EPYC).", "rev-vdW-DF2 single point in our DFT code, with a search for lower electronic states (128 atoms): 69 s on 16 vCPUs (AMD EPYC).", "RPBE single point in our DFT code, with a search for lower electronic states (128 atoms): 43 s on 16 vCPUs (AMD EPYC).", "HSE06-D3(BJ) single point in our DFT code, with a search for lower electronic states (128 atoms): 18 s on one H200.", "ωB97M-V single point in our DFT code, with a search for lower electronic states (128 atoms): 33 s on one H200.", "rev-vdW-DF2 single points on 3 structures in our DFT code, with a search for lower electronic states (128 atoms): 132 s on 16 vCPUs (AMD EPYC).", "RPBE single points on 3 structures in our DFT code, with a search for lower electronic states (128 atoms): 128 s on 16 vCPUs (AMD EPYC).", "HSE06-D3(BJ) single points on 3 structures in our DFT code, with a search for lower electronic states (128 atoms): 38 s on one H200.", "ωB97M-V single points on 3 structures in our DFT code, with a search for lower electronic states (128 atoms): 81 s on one H200.", "r²SCAN+rVV10 force constants by finite differences in our DFT code, 4 runs (118 to 128 atoms): 342 to 1,043 s each on 16 vCPUs (AMD EPYC).", "r²SCAN+rVV10 force constants by finite differences in our DFT code (10 atoms): 179 s on 8 vCPUs (AMD EPYC).", "single points of a molecule or a capped cluster in HSE06-D3(BJ), ωB97M-V, r²SCAN+rVV10, in a triple-zeta basis, in our DFT code, 5 runs (10 to 24 atoms): 3 to 31 s each on 8 vCPUs (AMD EPYC).", "CCSD(T) of a molecule or a capped cluster in a triple-zeta basis, with MP2 in a quadruple-zeta one, in our DFT code, 3 runs (24 atoms): 56 to 99 s each on 32 vCPUs (AMD EPYC).", "CCSD(T) of a molecule or a capped cluster in a triple-zeta basis, with MP2 in a quadruple-zeta one, in our DFT code (14 atoms): 44 s on 16 vCPUs (AMD EPYC).", "CCSD(T) of a molecule or a capped cluster in a triple-zeta basis, with MP2 in a quadruple-zeta one, in our DFT code (10 atoms): 10 s on 8 vCPUs (AMD EPYC)."]}